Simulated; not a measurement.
{"formula": "NaAc(CO3)2", "space_group": "Pmc2_1", "property": "spin–orbit splittings at the band edges", "method": {"name": "r²SCAN with spin–orbit coupling", "program": "dft", "known_error": "In our tests on 11 semiconductors with no atom heavier than tellurium, r²SCAN's split-off energies were typically 5% under the measured ones (in Carrier and Wei, arXiv:cond-mat/0403409), while its gaps are usually too narrow, and its spin splittings have had only one test against measurement (Sakano et al., arXiv:1205.3005)."}, "notes": ["The bands, and so the gap, were made self-consistent with spin–orbit coupling, with no atom moved.", "Coordinates of k are in the reciprocal axes of the conventional cell.", "The remaining notes are on the crystal's structure and ground state.", "The gap in r²SCAN is typically 20 to 30% too narrow, by our tests."], "structure": {"cell": {"a": 5.26, "b": 6.571, "c": 7.381}, "sites": [["Na", "2a", 0, 0.0255, 0], ["Ac", "2b", 0.5, 0.3647, 0.2998], ["C", "2a", 0, 0.4662, 0.972], ["C", "2b", 0.5, 0.0891, 0.7174], ["O", "2a", 0, 0.3591, 0.3932], ["O", "2b", 0.5, 0.2667, 0.6422], ["O", "4c", 0.213, 0.3783, 0.0069], ["O", "4c", 0.2901, 0.0027, 0.2527]], "relaxed_in": "r²SCAN", "starting_structure": "a guess, made by putting other elements into another crystal's structure, and relaxing or resizing it with learned potentials"}, "values": {"r²SCAN_gap_without_the_coupling_eV": 5.47, "r²SCAN_gap_with_the_coupling_eV": 5.47, "valence_top_at": "zone-boundary point k = (0, 0.5, 0)", "conduction_bottom_at": "near k = (0, 0.01, 0)", "valence_spin_splitting_meV": 0, "valence_spin_splitting_coefficient_α_eV_Å": "under 0.05", "conduction_spin_splitting_meV": 0, "conduction_spin_splitting_coefficient_α_eV_Å": "under 0.05"}, "ground_state": {"method": "r²SCAN", "program": "dft", "energy_above_hull_meV_per_atom": 0, "magnetic_order": "none"}, "notes_on_the_results": {"notes": ["Without the coupling, neither edge is a threefold level that lies clear of the other bands, so no split-off energy is given.", "Spins at the valence edge: the band's two branches lie within 1 meV of each other. Near the zone-boundary point k = (0, 0.5, 0) they have no splitting that is linear in k, or one with a coefficient under 0.05 eV Å.", "Spins at the conduction edge: the band's two branches lie within 1 meV of each other. Near Γ they have no splitting that is linear in k, or one with a coefficient under 0.05 eV Å. The fit gives about 0.027, which is too small to be resolved here."]}, "run_times": {"this_property": ["r²SCAN+SOC single point with band energies (20 atoms, 54 k-points, with a search for the band edges over many further k-points): 8.9 min on 16 vCPUs (Intel Xeon)."]}}